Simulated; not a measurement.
{"formula": "Ba2MgTeO6", "space_group": "Fm-3m", "property": "surface energy and band edges", "of": {"face": "(1 1 1)", "termination": "half a plane of Mg, with BaO3 at 1.22 Å beneath it as cut"}, "method": {"name": "r²SCAN on a slab, with HSE06 for the band edges that are marked so", "program": "dft", "known_error": "In our tests on ten faces, ionisation energies were on average 0.4 eV off in HSE06 and 0.8 in r²SCAN, and up to 1.1 and 1.7 too low (MgO), and seven faces' affinities 0.3 and 0.4 eV off on average, and up to 0.9 and 1.2; the surface energy is untested."}, "notes": ["The band edges are the crystal's own, and leave out the face's states in the gap.", "The cut leaves half of one plane on each side, and a face that ends in a whole plane can have very different values.", "The cut breaks 20.9 Ba–O (2.88 Å) and 10.5 Mg–O (2.13 Å) bonds per nm², for the two new faces together.", "The slab is bare and stoichiometric. A learned potential (PET-OMat) chose its cut and starting positions, from which r²SCAN relaxed it, with its middle held. A reconstruction may have been missed.", "The values leave out spin–orbit coupling.", "The remaining notes are on the crystal's structure and ground state.", "The gap in r²SCAN is typically 20 to 30% too narrow, by our tests."], "values": {"surface_energy_J_per_m2": 1.2, "ionisation_energy_eV": 4.31, "electron_affinity_eV": 1.41, "ionisation_energy_hse06_eV": 5.06, "electron_affinity_hse06_eV": 1.12, "gap_at_face_eV": 2.73, "filled_surface_states_above_valence_top_eV": 0.17, "tensile_surface_stress_averaged_over_directions_N_per_m": -0.9, "outer_atoms_move_out_from_slab_middle_A": {"Mg": -0.58}}, "structure": {"cell": {"a": 8.138}, "sites": [["Ba", "8c", 0.25, 0.25, 0.25], ["Mg", "4a", 0, 0, 0], ["Te", "4b", 0.5, 0.5, 0.5], ["O", "24e", 0.2617, 0, 0]], "relaxed_in": "r²SCAN", "starting_structure": "a calculated one from the Materials Cloud three-dimensional crystals database, as copied in the data set Massive Atomic Diversity", "slab": {"atoms": 100, "thickness_A": 23.5, "surface_cell": {"a": 5.75, "b": 9.97, "gamma": 90.0}}}, "ground_state": {"method": "r²SCAN", "program": "dft", "energy_above_hull_meV_per_atom": 0, "magnetic_order": "none"}, "run_times": {"this_property": ["The learned potential PET-OMat, first guess at the structure, which DFT may not use (10 atoms): 9 s on 4 vCPUs (AMD EPYC).", "The learned potential PET-OMat, screening and relaxations of candidate slabs, 3 runs (at most 128 atoms): from 90 s (1 face) to 5.0 min (7 faces) on 16 vCPUs (AMD EPYC), summing to 8.4 min.", "r²SCAN relaxation in a fixed cell, 8 runs (cell with vacuum): from 12 s (30 atoms, 9 k-points, 4 steps) to 2.0 min (100 atoms, 6 k-points, 7 steps) on 16 vCPUs, summing to 4.5 min.", "r²SCAN single point, 11 runs: from 10 s (10 atoms, 96 k-points) to 80 s (40 atoms, 12 k-points, cell with vacuum) on 4 vCPUs (Intel Xeon), summing to 5.4 min.", "r²SCAN single point, 6 runs (cell with vacuum): from 9 s (60 atoms, 12 k-points) to 59 s (100 atoms, 12 k-points) on 16 vCPUs, summing to 2.7 min.", "r²SCAN single point with band energies, 4 runs (cell with vacuum): from 37 s (50 atoms, 25 k-points, bands at 17 k-points) to 2.0 min (100 atoms, 12 k-points, bands at 18 k-points) on 16 vCPUs (Intel Xeon), summing to 5.0 min.", "r²SCAN single point with band energies (10 atoms, 4×4×4 k-mesh, bands at 1 k-point): 6 s on 4 vCPUs (Intel Xeon).", "HSE06 single point (10 atoms, 4×4×4 k-mesh): 7 s on 16 vCPUs (AMD EPYC).", "HSE06 single point, 4 runs (cell with vacuum): from 34 s (30 atoms, 9 k-points) to 2.4 min (60 atoms, 6 k-points) on 16 vCPUs (Intel Xeon), summing to 4.7 min.", "Together these used 7.1 vCPU-hours.", "These runs were for 4 cuts of its faces together."]}}